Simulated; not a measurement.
{"formula": "NaNdP4O12", "space_group": "P2_1/c", "property": "refractive index and optical absorption", "method": {"name": "r²SCAN by independent particles, moved to HSE06's gap, without excitons, local fields, phonons or spin–orbit coupling", "program": "our DFT code", "known_error": "We have no test with 4f electrons held in the core, and in our tests on 54 other crystals with direct gaps over 1.2 eV, it missed the refractive index measured below the gap by 3% on average."}, "notes": ["The 4f electrons of Nd are held in the core, so every transition from or to them is missing, and the real crystal can absorb light below these onsets.", "The onsets share the error of HSE06's gap. In our tests on 19 crystals other than halides to which it gave over 6 eV, HSE06 missed the measured gap, mostly an edge of absorption, by 0.65 eV on average, and was usually too narrow.", "The remaining notes are on the crystal's structure and ground state.", "Nd is calculated as trivalent, with its 4f electrons held in the core, so their moment and levels are left out. Its PAW file is pslibrary's, regenerated with an added f projector that was set by agreement with VASP.", "The gap in r²SCAN is usually too narrow, but the 4f levels that are left out, above all Pr's and Tb's, can really lie inside a wide gap, and make the real one narrower still."], "values": {"refractive_index_at_long_wavelengths": 1.6, "electronic_permittivity": 2.55, "refractive_index_at_589_nm": 1.61, "refractive_index_at_589_nm_by_polarisation": {"along b": 1.59, "along a": 1.6, "perpendicular to the ab plane": 1.63}, "birefringence_at_long_wavelengths": 0.033, "birefringence_at_589_nm": 0.034, "abbe_number": 77, "onset_of_direct_absorption_at_1_per_μm_eV": 8.04, "onset_above_band_gap_eV": 0.36, "onset_of_direct_absorption_at_10_per_μm_eV": 8.31, "direct_absorption_at_589_nm_per_μm": 0, "efficiency_of_an_ideal_solar_cell_0.5_μm_thick_by_direct_absorption_percent": 0.0}, "structure": {"cell": {"a": 7.22, "b": 13.135, "c": 12.243, "beta": 125.62}, "sites": [["Na", "4e", 0.0645, 0.2215, 0.0652], ["Nd", "4e", 0.4619, 0.2176, 0.9763], ["P", "4e", 0.006, 0.6005, 0.2579], ["P", "4e", 0.1167, 0.6147, 0.7351], ["P", "4e", 0.3393, 0.6283, 0.1944], ["P", "4e", 0.4249, 0.0895, 0.6966], ["O", "4e", 0.0755, 0.5137, 0.7888], ["O", "4e", 0.0891, 0.1455, 0.8988], ["O", "4e", 0.0955, 0.6238, 0.1687], ["O", "4e", 0.19, 0.6071, 0.4051], ["O", "4e", 0.2001, 0.1651, 0.2928], ["O", "4e", 0.2144, 0.6895, 0.8466], ["O", "4e", 0.3033, 0.5801, 0.7116], ["O", "4e", 0.3182, 0.7108, 0.1041], ["O", "4e", 0.3406, 0.1609, 0.5821], ["O", "4e", 0.348, 0.5224, 0.1328], ["O", "4e", 0.3554, 0.1091, 0.7879], ["O", "4e", 0.4769, 0.1331, 0.159]], "relaxed_in": "r²SCAN", "starting_structure": "a measured one from the Crystallography Open Database"}, "ground_state": {"method": "r²SCAN", "program": "our DFT code", "energy_above_hull_meV_per_atom": 0, "magnetic_order_without_4f_moments": "none"}, "notes_on_the_results": {"notes": ["Every transition is moved up by 1.17 eV, which makes the least direct gap 7.69 eV, as in HSE06. That is also its band gap, to within 0.02 eV.", "The transition across r²SCAN's least direct gap, at Γ, is weak: its Kane energy 2|p|²/m is 0.02 eV, as a mean over polarisations. That is summed over the 2 transitions within about 0.03 eV of the lowest. The first transition at that point whose mean Kane energy is 1 eV or more lies 0.82 eV higher.", "Direct absorption that is under 1 per μm, but can still matter in a thick piece, begins at the least direct gap of 7.69 eV.", "Some polarisation reaches 1 per μm at 7.97 eV, and at 8.17 eV all of them do, a spread of 0.20 eV. The first polarisation lies at 46° from a and the last along b, 90° apart.", "Up to 15 eV, the mean ε₂, smoothed by 0.1 eV, has peaks of 0.73 at 8.6 eV and 3.3 at 12.1 eV."]}, "run_times": {"this_property": ["Our DFT code, HSE06 single point with band energies (72 atoms, 6 k-points, bands at 7 k-points): 9.4 min on 32 vCPUs (AMD EPYC).", "Our DFT code, r²SCAN single point with independent-particle optics (72 atoms, 24 k-points, 477 bands, k·p interpolation between the k-points): 2.1 min on 16 vCPUs (AMD EPYC).", "Our DFT code, r²SCAN single point with independent-particle optics (72 atoms, 24 k-points, 1 k-point for the optics, 174 empty bands): 74 s on 16 vCPUs (AMD EPYC).", "Together these used 5.9 vCPU-hours."]}}